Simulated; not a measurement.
{"formula": "Ra2Fe(HP2O7)(P2O7)", "space_group": "P1", "property": "magnetic ground state among collinear orders", "method": {"name": "r²SCAN+U (U = 2.5 eV on Fe)", "program": "dft", "known_error": "On oxides and halides with a U in our tests, it told rightly whether a magnet has a net moment or is an antiferromagnet in 158 of 184, missed measured ordered moments by 0.3 μB on average, and gave an order to 10 of 11 that really have none."}, "notes": ["The moments are spins alone, and a site's is that within a sphere whose radius is about 0.4 of its atom's shortest bond.", "A label such as O2 counts that element's sites, in the structure's order.", "The values with spin–orbit coupling rest on a further run, with no atom moved and the spins started along c. All the others leave it out.", "Nearly all the compounds of Ra from which the hull is built are copies of like elements' compounds, so a missing competing phase is likelier than usual.", "In our tests on oxides, the gap in r²SCAN with a U missed measured ones by 0.5 eV on average, and was about as often too wide as too narrow."], "caution": "Some of these results are doubtful; see the notes after them.", "values": {"magnetic_order": "antiferromagnetic", "kind_of_order_is_decided_in_this_method": true, "net_moment_μB_per_formula_unit": 0.0, "site_moments_μB": {"Fe": [4.07, -4.07], "O2": [0.07, -0.07], "O3": [0.06, -0.06], "O4": [0.06, -0.06], "O11": [0.07, -0.07], "O12": [0.08, -0.08], "O13": [0.06, -0.06]}, "with_spin_orbit": {"sizes_of_spin_moments_μB": {"Fe": 4.07}}, "without_it_on_the_same_k_points": {"sizes_of_spin_moments_μB": {"Fe": 4.07}}, "list_of_orders": [{"order": "the ground state's order (spins opposed in all of the Fe–Fe pairs at 4.89 Å, all at 7.78 Å and all at 8.74 Å)", "energy_meV_per_magnetic_atom": -1.0}, {"order": "spins opposed in all of the Fe–Fe pairs at 4.89 Å, none at 7.78 Å and all at 8.74 Å", "energy_meV_per_magnetic_atom": -1.0}, {"order": "spins opposed in all of the Fe–Fe pairs at 4.89 Å, none at 7.78 Å and none at 8.74 Å", "energy_meV_per_magnetic_atom": -1.0}, {"order": "spins opposed in all of the Fe–Fe pairs at 4.89 Å, all at 7.78 Å and none at 8.74 Å", "energy_meV_per_magnetic_atom": -1.0}, {"order": "parallel spins", "energy_meV_per_magnetic_atom": 0}]}, "structure": {"cell": {"a": 4.885, "b": 7.776, "c": 8.738, "alpha": 108.3, "beta": 97.16, "gamma": 105.78}, "sites": [["Ra", "1a", 0, 0, 0], ["Ra", "1a", 0.3131, 0.9452, 0.4819], ["Fe", "1a", 0.1514, 0.468, 0.7342], ["H", "1a", 0.1849, 0.4903, 0.2272], ["P", "1a", 0.5346, 0.6346, 0.1083], ["P", "1a", 0.6055, 0.2876, 0.8768], ["P", "1a", 0.7025, 0.648, 0.5965], ["P", "1a", 0.7794, 0.2984, 0.3613], ["O", "1a", 0.3158, 0.6173, 0.2225], ["O", "1a", 0.383, 0.5991, 0.606], ["O", "1a", 0.4108, 0.6696, 0.9561], ["O", "1a", 0.4138, 0.3103, 0.7374], ["O", "1a", 0.4894, 0.143, 0.2716], ["O", "1a", 0.4959, 0.0868, 0.8773], ["O", "1a", 0.5688, 0.4261, 0.049], ["O", "1a", 0.7302, 0.506, 0.4256], ["O", "1a", 0.8118, 0.8484, 0.594], ["O", "1a", 0.818, 0.7887, 0.2054], ["O", "1a", 0.8953, 0.6286, 0.7381], ["O", "1a", 0.898, 0.2671, 0.5193], ["O", "1a", 0.9267, 0.3429, 0.8726], ["O", "1a", 0.9934, 0.3203, 0.2521]], "relaxed_in": "r²SCAN+U (U = 2.5 eV on Fe)", "starting_structure": "a guess, made by putting other elements into another crystal's structure, with its cell estimated from like compounds, by learned potentials and a fit to DFT's volumes"}, "ground_state": {"method": "r²SCAN+U", "program": "dft", "energy_above_hull_meV_per_atom": 0}, "notes_on_the_results": {"notes": ["By their coarse meshes of k-points, the list's energies can be several meV off.", "The crystal's relaxation moved far from the starting structure.", "Spins are opposed in all of the Fe–Fe pairs at 4.89 Å. The spins form alternating (1 −1 1) layers, 4.0 Å apart.", "This is the lowest state found from nine collinear starts. The list's distances and energies, per Fe, are from rougher runs with fewer k-points, on the structure relaxed from parallel spins. With the full k-points, and relaxed only where that promised a gain, this state lies 1.0 meV per Fe below parallel spins. Relaxing this order promised next to no gain, so its structure is the one to which the parallel start relaxed. The list leaves out further states, from 0.0 up."]}}